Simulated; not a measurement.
{"material": "amorphous Ge₃₈Te₃₄Se₂₈", "family": "selector and phase-change alloys", "design": {"base": "Ge", "second": "Se", "second_percent": 28, "third": "Te", "third_percent": 34, "fourth": null, "fourth_percent": 0}, "nominal_atomic_percent": {"Ge": 38.0, "Se": 28.0, "Te": 34.0}, "method": "One cell of this glass, which learned potentials quenched from the melt and DFT then relaxed. One cell's values scatter about the glass's. The melts were cooled under a load, which was chosen to bring six trial glasses near their measured densities. So fast a quench leaves more disorder than a real glass has, and the composition may really crystallise or unmix. VASP then calculated the cells in r²SCAN+rVV10 at one k-point, without spin. A cell counts as relaxed if no force is over 0.15 eV/Å. A learned potential proposes how the ions follow a strain or a field, and directions in which it slides are pinned. That can leave one cell's modulus a fifth too high. The moduli are Voigt's averages, an upper bound. Neighbours are counted within 0.4 Å of the sum of their covalent radii but not across four-membered rings, and their means are over the atoms. The mean bond length averages each kind of bond's median. The formation energy is from the elements' crystals and molecules, whose runs had their own cutoff and k-meshes, with no correction. The electrons' responses are plain r²SCAN's. The spectrum is of independent electrons on a finer mesh, with the empty bands raised by HSE06's shift. Tauc's line is fitted where α is 100,000 to 400,000 per cm. The index is at 1550 nm, from that spectrum alone. The index leaves out the defects' absorption, below the Tauc gap or under 0.25 eV in r²SCAN. A nearly gapless cell's index can be a fifth from the others'.", "check_against_measurements": {"summary": "Against measurements on chalcogenide films and glasses, this method's mean error, and its root-mean-square error in a change, were: density 3% low and 4% (32 cases, and 1 with no value); Young's modulus 14% low and 20% (32 cases); index 7% high and 11% (18 cases); dielectric constant κ 4% high and 24% (8 cases, and 2 with no value); Tauc gap 22% low and 29% (27 cases). Over amorphous materials of all sorts, they were 1% high and 2% for 50 bond lengths, and 1% high and 13% for 53 coordination numbers. Between like materials the Tauc gap did no better than predicting no change. There were too few cases to judge dielectric constant κ. No formation energy or thermal conductivity was compared.", "properties": {"density": {"bar": "met", "least_change_taken_as_resolved": "10%"}, "Young's modulus": {"bar": "missed, with an error in a change of 20%, against a bar of 13% and 44% for predicting no change", "least_change_taken_as_resolved": "22%"}, "refractive index": {"bar": "missed, with an error in a change of 11%, against a bar of 3.5% and 22% for predicting no change", "least_change_taken_as_resolved": "13%"}, "mean bond length": {"bar": "missed, with an error in a change of 2.7% among films, against a bar of 2% and 22% for predicting no change", "least_change_taken_as_resolved": "4%"}, "mean coordination number": {"bar": "missed, with an error in a change of 13% (15% among films), against a bar of 10% and 69% for predicting no change", "least_change_taken_as_resolved": "17%"}}, "failed": {"Tauc gap, between like materials": "an error in a change of 29%, against a bar of 9% and 24% for predicting no change"}}, "atoms_in_the_cell": {"Ge": 38, "Se": 28, "Te": 34}, "density_g_per_cm3": 4.931, "youngs_modulus_gpa": 18.405, "mean_coordination": 2.7, "mean_bond_length_angstrom": 2.53, "formation_energy_ev_per_atom": -0.048, "static_dielectric_constant": 17.705, "refractive_index": 3.501, "tauc_gap_ev": 0.69, "bulk_modulus_gpa": 15.356, "shear_modulus_gpa": 7.077, "electronic_dielectric_constant": 10.409, "hse06_gap_between_levels_at_gamma_ev": 1.066, "failures": [], "structure_from_the_learned_potential": {"cubic_cell_side_angstrom": 14.595, "positions_angstrom": {"Ge": [[12.034, 3.686, 5.975], [8.492, 4.397, 5.342], [4.652, 7.339, 13.117], [14.059, 0.616, 11.832], [10.265, 12.579, 5.322], [11.288, 9.709, 11.584], [11.785, 8.593, 3.222], [5.826, 9.141, 1.787], [14.113, 13.977, 13.982], [2.04, 13.748, 4.423], [13.818, 6.431, 4.044], [13.948, 11.967, 5.892], [3.028, 4.03, 7.161], [5.563, 10.226, 9.731], [0.861, 1.987, 1.747], [7.616, 7.285, 2.882], [6.069, 2.777, 12.656], [12.284, 2.807, 9.59], [7.892, 6.101, 13.993], [6.305, 4.324, 8.856], [3.914, 11.752, 2.987], [0.092, 3.985, 9.932], [7.314, 13.187, 7.982], [12.231, 12.039, 11.747], [4.185, 11.844, 7.07], [3.079, 6.92, 4.973], [5.25, 14.569, 10.86], [10.355, 4.351, 8.961], [2.717, 1.816, 13.409], [8.56, 11.766, 11.152], [0.159, 9.95, 4.331], [2.588, 9.759, 0.326], [12.582, 6.912, 12.71], [3.03, 6.242, 8.28], [8.56, 2.322, 2.56], [9.34, 5.002, 12.233], [8.597, 0.473, 14.507], [1.485, 8.014, 11.769]], "Se": [[3.992, 7.694, 1.005], [10.383, 3.546, 4.118], [9.542, 6.27, 10.194], [8.541, 0.003, 2.404], [8.464, 3.44, 7.619], [1.536, 0.003, 0.541], [13.111, 10.366, 2.511], [1.47, 11.958, 2.896], [8.87, 13.649, 9.714], [0.172, 9.29, 10.27], [9.174, 2.863, 0.371], [4.374, 13.847, 4.03], [5.103, 14.051, 8.224], [0.432, 2.76, 12.187], [11.518, 5.591, 7.307], [3.176, 9.558, 12.468], [9.333, 9.722, 10.216], [9.144, 6.001, 1.406], [10.929, 8.365, 13.558], [2.724, 4.442, 4.868], [12.232, 6.457, 2.256], [6.199, 11.609, 11.582], [14.145, 4.29, 5.062], [1.43, 13.091, 6.62], [2.387, 3.515, 0.913], [3.361, 10.614, 9.089], [12.721, 8.124, 5.412], [5.207, 3.08, 7.092]], "Te": [[8.402, 2.686, 11.445], [14.009, 11.457, 13.67], [5.489, 7.006, 7.692], [6.896, 10.647, 7.506], [0.286, 7.121, 13.897], [4.284, 2.662, 10.802], [12.698, 7.759, 10.137], [10.653, 10.737, 7.069], [4.661, 11.614, 0.522], [12.96, 2.588, 1.23], [8.387, 11.387, 3.951], [1.458, 2.322, 8.29], [5.712, 4.715, 14.377], [7.166, 8.531, 13.397], [9.931, 12.073, 13.311], [2.659, 5.862, 10.841], [2.909, 13.58, 11.888], [0.807, 13.808, 10.113], [6.579, 3.367, 3.921], [1.377, 7.244, 2.933], [8.644, 6.961, 5.344], [12.131, 0.012, 0.906], [11.572, 0.881, 11.245], [12.409, 13.78, 4.573], [0.811, 1.384, 4.303], [4.633, 9.647, 4.256], [1.405, 7.711, 6.973], [6.183, 7.758, 10.312], [5.736, 0.648, 14.052], [11.806, 4.465, 12.872], [12.828, 11.85, 8.291], [12.053, 1.499, 7.333], [9.356, 9.335, 2.324], [8.322, 14.3, 5.865]]}}, "structure_relaxed_by_dft": {"cubic_cell_side_angstrom": 14.635, "positions_angstrom": {"Ge": [[12.064, 3.604, 5.961], [8.5, 4.291, 5.381], [4.624, 7.304, 13.197], [14.162, 0.594, 11.823], [10.289, 12.702, 5.253], [11.301, 9.778, 11.714], [11.754, 8.655, 3.311], [5.838, 9.149, 1.771], [14.17, 14.028, 13.977], [2.104, 13.794, 4.476], [13.823, 6.445, 4.068], [14.042, 12.05, 5.873], [2.997, 4.124, 7.154], [5.577, 10.256, 9.83], [0.745, 2.01, 1.848], [7.554, 7.31, 2.9], [6.09, 2.773, 12.65], [12.325, 2.835, 9.612], [7.887, 6.144, 14.026], [6.334, 4.289, 8.907], [3.963, 11.816, 2.982], [0.121, 4.049, 10.044], [7.261, 13.203, 7.993], [12.502, 11.988, 11.69], [4.132, 11.753, 7.128], [3.163, 6.924, 4.853], [5.319, 14.601, 10.876], [10.35, 4.305, 8.986], [2.639, 2.048, 13.656], [8.629, 11.838, 11.134], [0.144, 9.992, 4.321], [2.589, 9.737, 0.367], [12.566, 6.938, 12.705], [3.023, 6.349, 8.224], [8.609, 2.264, 2.588], [9.362, 5.096, 12.255], [8.77, 0.482, 14.475], [1.473, 8.088, 11.729]], "Se": [[3.971, 7.659, 1.059], [10.38, 3.506, 4.064], [9.547, 6.285, 10.157], [8.653, 14.589, 2.337], [8.522, 3.289, 7.626], [1.551, 0.137, 0.493], [13.029, 10.478, 2.596], [1.507, 12.034, 2.928], [8.854, 13.733, 9.685], [0.115, 9.354, 10.244], [9.249, 2.881, 0.423], [4.424, 13.933, 4.019], [5.018, 14.01, 8.243], [0.397, 2.775, 12.29], [11.505, 5.507, 7.272], [3.193, 9.566, 12.54], [9.433, 9.825, 10.187], [9.071, 6.027, 1.442], [10.88, 8.341, 13.614], [2.645, 4.473, 4.85], [12.23, 6.531, 2.294], [6.271, 11.696, 11.624], [14.144, 4.264, 5.001], [1.507, 13.17, 6.691], [2.191, 3.643, 1.042], [3.346, 10.605, 9.211], [12.784, 8.158, 5.457], [5.196, 3.207, 7.009]], "Te": [[8.49, 2.736, 11.59], [14.141, 11.47, 13.76], [5.543, 7.019, 7.808], [6.922, 10.634, 7.596], [0.241, 7.223, 13.855], [4.406, 2.672, 10.68], [12.719, 7.762, 10.141], [10.757, 10.77, 6.898], [4.642, 11.626, 0.501], [12.866, 2.513, 1.32], [8.324, 11.417, 4.077], [1.529, 2.392, 8.387], [5.751, 4.678, 14.419], [7.102, 8.575, 13.45], [10.096, 12.068, 13.251], [2.595, 5.907, 10.767], [3.014, 13.665, 12.026], [0.949, 13.764, 10.204], [6.597, 3.187, 4.015], [1.332, 7.275, 2.912], [8.6, 6.856, 5.355], [12.212, 14.524, 0.929], [11.691, 0.77, 11.151], [12.467, 13.934, 4.585], [0.79, 1.339, 4.387], [4.669, 9.701, 4.251], [1.512, 7.878, 6.839], [6.205, 7.791, 10.447], [5.881, 0.604, 14.039], [11.808, 4.5, 12.917], [12.897, 11.846, 8.244], [12.122, 1.45, 7.379], [9.307, 9.383, 2.408], [8.229, 14.314, 5.872]]}}, "run_times": ["melt and quench on a learned NEP in LAMMPS, and an anneal on PET-MAD-S 1.6, 6 runs (100 atoms): 740 to 1,062 s each on 4 vCPUs (AMD EPYC, Intel Xeon).", "r²SCAN+rVV10 relaxation in VASP, 6 runs (100 atoms): 411 to 1,327 s each on 16 vCPUs (AMD EPYC, Intel Xeon).", "r²SCAN response to a field in VASP, 3 runs (100 atoms): 1,744 to 2,375 s each on 16 vCPUs (AMD EPYC).", "r²SCAN+rVV10 force constants in VASP, 3 runs (100 atoms): 442 to 1,626 s each on 16 vCPUs (AMD EPYC, Intel Xeon).", "r²SCAN+rVV10 elastic constants in VASP, 6 runs (100 atoms): 751 to 1,613 s each on 16 vCPUs (AMD EPYC).", "HSE06 levels in VASP, 4 runs (100 atoms): 226 to 365 s each on 16 vCPUs (AMD EPYC).", "r²SCAN optical spectrum in VASP, 4 runs (100 atoms): 429 to 1,012 s each on 16 vCPUs (AMD EPYC, Intel Xeon).", "r²SCAN response to a field in VASP, with no result: 96 s on 16 vCPUs (AMD EPYC)."]}